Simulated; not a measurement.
{"formula": "SrMg4ZnIn2", "space_group": "R-3m", "property": "orbital make-up of the electronic states", "method": {"name": "r²SCAN, with Löwdin's projections of the states", "program": "our DFT code", "known_error": "In our tests on 61 crystals, our DFT code and VASP agreed within 0.05 eV on a centre and 1 point on a share nine times in ten, but another choice of orbitals often changes a share by 10 to 60% of itself, and typically moves a centre by 0.1 eV, or by 0.3 for an early metal's d and 0.7 for a metal's p."}, "notes": ["Our DFT code projects the states on free atoms' orbitals, made orthogonal by Löwdin's method, and our own script averages over energy, so counts and shares are approximate.", "A shell's centre is the mean energy of the middle 80% of its filled states, over all its element's atoms, and its marks are the means around their 10% and 90% points. Its count includes its share of the bonds, so a formally empty shell has one too.", "In our tests against measurement (in arXiv:1505.05245 and arXiv:2007.11150), r²SCAN put the d states of Zn and Cd 1.6 to 3.2 eV too high.", "Energies are from the Fermi level, and states are counted down to −17 eV. A shell may have gaps between its marks, so its centre is a mean and needn't be a level. Weight in a distant band can pull a mark far out, and the centre too.", "Densities of states are of both spins, and are converged to about 5%, except beside narrow peaks and in dips. Those at the Fermi level are averaged over about 0.1 eV, so beside a steep edge they take in its tail.", "The empty d shell of Sr is projected on for the shares, and not for the counts.", "The d shell of Sr is wide enough to take in part of the neighbours' states, so its weight at the Fermi level can be too high.", "These states are calculated without spin–orbit coupling, which would split In 5p."], "caution": "Some of these results are doubtful; see the notes after them.", "structure": {"cell": {"a": 4.944, "c": 27.761}, "sites": [["Sr", "3a", 0, 0, 0], ["Mg", "6c", 0, 0, 0.135], ["Mg", "6c", 0, 0, 0.4046], ["Zn", "3b", 0, 0, 0.5], ["In", "6c", 0, 0, 0.2522]], "relaxed_in": "r²SCAN", "starting_structure": "a calculated one from the Alexandria database"}, "values": {"filled_shells": {"Zn 3d": {"electrons_per_atom": 10.0, "centre_eV": -7.73, "lower_mark_eV": -7.8, "upper_mark_eV": -7.6}, "In 5s": {"electrons_per_atom": 1.6, "centre_eV": -5.74, "lower_mark_eV": -7.5, "upper_mark_eV": -2.6}, "In 5p": {"electrons_per_atom": 3.7, "centre_eV": -2.12, "lower_mark_eV": -4.6, "upper_mark_eV": -0.6}}, "states_at_the_fermi_level_per_eV_per_atom": 0.3, "mean_states_per_eV_per_atom_in_ranges_from_the_fermi_level": {"−1.5 to 0 eV": 0.39, "−0.3 to 0 eV": 0.3, "0 to 0.3 eV": 0.37, "0 to 1.5 eV": 0.46}, "shares_at_the_fermi_level_percent": {"In 5p": 32, "Sr 4d": 24, "In 5s": 2, "the rest": 42}, "states_at_the_fermi_level_per_eV_per_atom_of_its_element": {"Sr 4d": 0.58, "Zn 3d": 0.005, "In 5s": 0.025, "In 5p": 0.39}}, "ground_state": {"method": "r²SCAN", "program": "our DFT code", "energy_above_hull_meV_per_atom": 108, "magnetic_order": "none"}, "notes_on_the_results": {"notes": ["Within 1.5 eV of the Fermi level the density of states, per eV and atom and averaged over about 0.1 eV, is highest (0.72) at +1.45 eV. Within 1.5 eV of the Fermi level it is lowest (0.29) at −0.05 eV.", "The rest of the states lies in shells that aren't named, such as most elements' outer s, or in no orbital, as between the atoms. At the Fermi level it is so large that the named shells are a poor description. Most metals' empty p shells aren't projected on, so their neighbours' counts and shares take in part of that weight."]}, "run_times": {"this_property": ["Our DFT code, r²SCAN single point with density of states, 2 runs (8 atoms, 9×9×9 k-mesh, 16×16×16 k-mesh for the density of states): 27 to 33 s each on 16 vCPUs (AMD EPYC).", "Of these, the runs added for the analysis of the shells (methods run: r²SCAN) used 7.2 vCPU-minutes.", "Of these, the runs added for the analysis of the Fermi level (methods run: r²SCAN) used 8.8 vCPU-minutes.", "A calculation may also rest on runs that weren't added for it."]}}